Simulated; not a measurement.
{"formula": "Zn8Ga", "space_group": "I4/mmm", "property": "orbital make-up of the electronic states", "method": {"name": "r²SCAN, with Löwdin's projections of the states", "program": "our DFT code", "known_error": "In our tests on 61 crystals, our DFT code and VASP agreed within 0.05 eV on a centre and 1 point on a share nine times in ten, but another choice of orbitals often changes a share by 10 to 60% of itself, and typically moves a centre by 0.1 eV, or by 0.3 for an early metal's d and 0.7 for a metal's p."}, "notes": ["Our DFT code projects the states on free atoms' orbitals, made orthogonal by Löwdin's method, and our own script averages over energy, so counts and shares are approximate.", "A shell's centre is the mean energy of the middle 80% of its filled states, over all its element's atoms, and its marks are the means around their 10% and 90% points. Its count includes its share of the bonds, so a formally empty shell has one too.", "In our tests against measurement (in arXiv:1505.05245 and arXiv:2007.11150), r²SCAN put the d states of Zn and Cd 1.6 to 3.2 eV too high.", "Energies are from the Fermi level, and states are counted down to −17 eV. A shell may have gaps between its marks, so its centre is a mean and needn't be a level. Weight in a distant band can pull a mark far out, and the centre too.", "Densities of states are of both spins, and are converged to about 5%, except beside narrow peaks and in dips. Those at the Fermi level are averaged over about 0.1 eV, so beside a steep edge they take in its tail."], "caution": "Some of these results are doubtful; see the notes after them.", "structure": {"cell": {"a": 8.253, "c": 3.877}, "sites": [["Zn", "8h", 0.3309, 0.3309, 0], ["Zn", "8i", 0.3355, 0, 0], ["Ga", "2a", 0, 0, 0]], "relaxed_in": "r²SCAN", "starting_structure": "a calculated one from the Alexandria database"}, "values": {"filled_shells": {"Zn 3d": {"electrons_per_atom": 10.0, "centre_eV": -7.89, "lower_mark_eV": -8.5, "upper_mark_eV": -7.4}, "Ga 4s": {"electrons_per_atom": 1.7, "centre_eV": -6.64, "lower_mark_eV": -10.3, "upper_mark_eV": -1.7}, "Ga 4p": {"electrons_per_atom": 3.4, "centre_eV": -4.12, "lower_mark_eV": -8.6, "upper_mark_eV": -0.9}}, "states_at_the_fermi_level_per_eV_per_atom": 0.27, "mean_states_per_eV_per_atom_in_ranges_from_the_fermi_level": {"−1.5 to 0 eV": 0.29, "−0.3 to 0 eV": 0.27, "0 to 0.3 eV": 0.27, "0 to 1.5 eV": 0.27}, "shares_at_the_fermi_level_percent": {"Ga 4p": 14, "Zn 3d": 3, "Ga 4s": 3, "the rest": 80}, "states_at_the_fermi_level_per_eV_per_atom_of_its_element": {"Zn 3d": 0.009, "Ga 4s": 0.067, "Ga 4p": 0.34}}, "ground_state": {"method": "r²SCAN", "program": "our DFT code", "energy_above_hull_meV_per_atom": 44, "magnetic_order": "none"}, "notes_on_the_results": {"notes": ["Within 1.5 eV of the Fermi level the density of states, per eV and atom and averaged over about 0.1 eV, is highest (0.30) at −0.45 eV. Within 1.5 eV of the Fermi level it is lowest (0.26) at +1.25 eV.", "The rest of the states lies in shells that aren't named, such as most elements' outer s, or in no orbital, as between the atoms. At the Fermi level it is so large that the named shells are a poor description. Most metals' empty p shells aren't projected on, so their neighbours' counts and shares take in part of that weight."]}, "run_times": {"this_property": ["Our DFT code, r²SCAN single point with density of states (9 atoms, 10×10×10 k-mesh, 19×19×19 k-mesh for the density of states): 28 s on 16 vCPUs (AMD EPYC)."]}}